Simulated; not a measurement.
{"formula": "In7GaO12", "space_group": "C2/c", "property": "point defect", "of": {"defect": "Sn on In's site", "site": ["In", "4e", 0, 0.7093, 0.25]}, "method": {"name": "HSE06 supercell at one k-point, with the atoms held where r²SCAN left them after a search in PBEsol, and corrected for its size", "program": "VASP 6.6.1, with our DFT code for the band gap and the permittivities, and pydefect 0.10.1 for the correction", "known_error": "Twenty donors' levels were 0.13 eV from measured ones on average, but the eight deeper than 0.1 eV were 0.3 off and the worst 1.2."}, "notes": ["Charges from +1 to −1 were calculated, in a supercell of 80 atoms whose images lie 10.0 Å apart. There, at one mean-value k-point, away from Γ, VASP relaxed ten defect structures with PBEsol, and then, with r²SCAN, the best at each charge that the defect held. A relaxation stops, often at its first step in the second functional, once it is predicted to gain under 4 meV more in the first or 8 meV in the second, and that gain is counted. One that runs out of steps may have up to 50 meV left. The size correction (after Kumagai and Oba) uses a static permittivity of 10.8 to 11.0 by axis. Of three sites it is on the one that is lowest at a charge of +1, by 0.01 and 0.07 eV in PBEsol. Its other charges were started only there, and on another site its levels may differ. Of the five sites that In has, only three were calculated.", "Only the nearest neighbours are listed, so longer bonds may be left out.", "The remaining notes are on the crystal's structure and ground state.", "The gap of an oxide of Zn, Cd, In or tetravalent Sn in r²SCAN is often half the real one."], "caution": "Some of these results are doubtful; see the notes after them.", "structure": {"cell": {"a": 14.171, "b": 10.045, "c": 10.043, "beta": 134.84}, "sites": [["In", "4a", 0, 0, 0], ["In", "4e", 0, 0.2204, 0.25], ["In", "4e", 0, 0.7093, 0.25], ["In", "8f", 0.2148, 0.2512, 0.7178], ["In", "8f", 0.2446, 0.4973, 0.5299], ["Ga", "4b", 0, 0.5, 0], ["O", "8f", 0.0841, 0.3729, 0.4545], ["O", "8f", 0.098, 0.1341, 0.7419], ["O", "8f", 0.1269, 0.3665, 0.0392], ["O", "8f", 0.1336, 0.4155, 0.7617], ["O", "8f", 0.1346, 0.1396, 0.2293], ["O", "8f", 0.1398, 0.0983, 0.5065]], "relaxed_in": "r²SCAN", "starting_structure": "an ordered model of a disordered alloy, made by putting other elements into a structure from the Materials Project or the Crystallography Open Database and relaxing it with the learned potential PET-OMat"}, "values": {"host_band_gap_eV": 2.66, "stable_charges": [1, 0], "transition_levels": [{"charges": "+1/0", "above_valence_band_eV": 2.63, "below_conduction_band_eV": 0.02, "kind": "shallow donor"}]}, "ground_state": {"method": "r²SCAN", "program": "our DFT code", "energy_above_hull_meV_per_atom": 19, "magnetic_order": "none"}, "notes_on_the_results": {"notes": ["VASP then ran HSE06 on two of the defect's structures and on the perfect cell, with the atoms held. Those are the states that were stable in r²SCAN or might become so, and the hybrid hasn't tested any other charge. The valence-band top is the perfect cell's highest level, moved by r²SCAN's step from its k-point to the true top, and the gap of 2.7 eV is HSE06's by our DFT code.", "As the Fermi level rises through the gap, the defect's charge goes from +1 to 0. (+1/0) is shallow: no deeper state of its electron was found, and a hydrogen-like model with a calculated band mass of 0.21 free-electron masses binds it by roughly 0.024 eV. No negative state was found to be stable in the gap.", "Counting from the valence-band top, the study from r²SCAN's energies, in the same gap, has (+1/0) shallow, about 0.024 eV from the conduction-band bottom by a hydrogen-like model.", "At a charge of +1, it has 6 O at 2.07 to 2.12 Å, where In had 6 O at 2.14 to 2.21 Å.", "In HSE06 some of the charge is in a band at a charge of 0, so that state is left out.", "At a charge of −1 the extra electrons spread widely from each of the search's usual starting structures that settled in PBEsol, whose conduction band lies too low. So four distorted starting structures were relaxed again at a k-point where that band lies 1.59 eV higher. None gave a settled structure with those electrons localised in the gap. A DX centre isn't ruled out.", "These further numbers aren't settled. A state at a charge of 0 isn't counted, since some of the charge is in a band. If it is counted, then by HSE06's own states, at +1 and 0, (+1/0) lies 0.60 eV inside the conduction band. The energy of so spread an electron depends on the cell. At its one k-point, the perfect crystal's lowest empty level lies 0.95 eV above the conduction-band bottom, and the electron gains up to 0.13 eV by exchange with itself.", "A shallow level's depth isn't the hybrid's own, since the model takes its mass and permittivity from the study in r²SCAN. HSE06 often makes so wide a gap too narrow, by a few tenths of an eV or, in the widest, by over 2 eV, so levels may lie further from one edge or both than is given, and one just inside the true gap may be missed."]}, "run_times": {"this_property": ["Our DFT code, r²SCAN single point (40 atoms, 24 k-points): 13 s on 4 vCPUs (AMD EPYC).", "Our DFT code, HSE06 single point with band energies (40 atoms, 3×3×3 k-mesh, bands at 3 k-points): 5.2 min on 32 vCPUs (AMD EPYC).", "Our DFT code, r²SCAN single point with band energies (40 atoms, 32 k-points, bands at 4 k-points): 14 s on 16 vCPUs (AMD EPYC).", "Our DFT code, r²SCAN DFPT Γ-point phonons, permittivity and Born charges with their ground state (40 atoms, 3×3×3 k-mesh, further k-points of its own for the field's response): 6.8 min on 16 vCPUs (AMD EPYC).", "pydefect, finite-size charge corrections, 10 runs: 2 to 3 s each on 4 vCPUs (AMD EPYC), summing to 24 s.", "Its runs, timed or not, include those on the perfect crystal, and the semilocal search for the defect's structures."]}}